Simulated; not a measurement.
{"material": "amorphous SiO₂/largely crystalline HfO₂ with an oxide layer of Sr", "family": "dipole layers between amorphous silica and largely crystalline hafnia", "design": {"dopant": "Sr", "codopant": null, "share": 50}, "added_cations_1e14_per_cm2": {"Sr": 7.26}, "method": "Learned potentials made this structure. NEP89 quenched the two films, and PET-MAD relaxed them, and then, with every mass set to 25 u, melted the middle of the stack at 5000 K, held it at 3200 K for 4.5 ps, cooled it to 1400 K in 9 ps and then to 100 K, and relaxed it. r²SCAN at 500 eV (PAW, Γ point, dipole correction) then relaxed it for up to 12 steps, towards 0.12 eV/Å. Atoms tagged 0 stayed where the potentials put them, and those tagged 2 moved as one body. The undoped stacks' and crystalline oxides' values were calculated beforehand in the DFT code, with the same PAW files. A threshold shift is the vacuum step of a blank, which is the same stack with a layer of HfO₂, less this stack's.", "check_against_measurements": "This method missed its check: for six elements, differences between mean shifts were 0.32 V off, where 0.25 was allowed and predicting no change gives 0.44. That supports a large change's direction, and not its size. The other quantities are unchecked. Measured with Sr alone, in other stacks: the most negative of five caps of unknown dose (Kirsch et al., Applied Physics Letters, 2008), whose shifts were 0.25 to 0.6 V in size (Sivasubramani et al., VLSI Symposium 2007).", "limits": "There is no silicon channel, gate metal or fixed charge, and the layer was put at the interface by hand. The potentials have no explicit long-range electrostatics. PET-MAD's energies favour large dipoles more than r²SCAN's do, so it probably exaggerates differences between layers. The slab's free faces can set its gap. The melt's height is fixed by an assumed volume for each oxide, which the added thickness mostly repeats.", "note": "This is one small glass. Its step scatters from glass to glass by 0.6 to 1.2 V, depending on the layer, so only the mean of many is a prediction. A state's shares are as the DFT code divides it among the atoms, and another division would give other shares.", "zero_of_the_shifts": "The blank only adds HfO₂ to HfO₂, which should shift nothing, yet its vacuum step lies 0.26 ± 0.05 V from that of the stack with no layer, for an unknown cause. So the zero of these shifts is unsure by about that much, and those from the blank were mostly more negative than the measured ones.", "threshold_shift_of_all_cells_V": {"mean": -1.185, "standard_error": 0.085, "cells": 127, "mean_from_the_stack_with_no_layer": -0.909}, "r2SCAN": {"vacuum_step_hafnia_less_silica_eV": -0.002, "slab_gap_eV": 4.059, "highest_filled_state_shares": {"O": 0.94, "Si": 0.0, "Hf": 0.04, "Sr": 0.02}, "lowest_empty_state_shares": {"O": 0.65, "Si": 0.14, "Hf": 0.07, "Sr": 0.14}, "threshold_shift_V": -1.642, "largest_force_left_eV_per_angstrom": 0.059, "dopants": {"Sr": {"effective_coordination_number": 5.57, "oxygen_bond_angstrom": 2.549, "share_of_its_oxygens_on_Si": 0.61, "share_of_its_oxygens_on_Hf": 0.43}}, "Si_O_Si_bridges": 43, "oxygens_on_one_Si": 11, "O_O_bonds": 0}, "structure_from_the_learned_potentials": {"cell_angstrom": [10.5, 10.5, 29.0], "elements": "O O O O O O Si Si Si O O O Si O Si Si Si Si O O O O O Si O O O Si O O Si O O O Si O O O Si O O Si O O O O O Si Si O Si O O O O O Si O O Si O Si O Si Si Si O O Si O O O O Hf Hf O Hf Hf O O Hf O O O Hf O O O O O O O Hf O Hf O O O O O Hf Hf O O O Hf Hf Hf O Hf O Hf O O O Hf O Hf O O O O O Hf O O O O O Hf O O Hf O Hf O O O Hf O O Hf Hf O Sr O Sr Sr O O O O Sr O O Sr O Sr Sr Sr", "tags": "1100110000001101000110000111010110110110110000010000101110000101010101111222211212222121212221212122212221121111211212122121111222121111111122121111111111111111", "positions_angstrom": [[8.508, 7.324, 12.315], [5.001, 6.081, 13.196], [2.245, 6.961, 5.912], [9.739, 0.756, 5.125], [1.417, 1.064, 10.954], [5.958, 10.126, 10.462], [4.377, 3.445, 6.693], [8.325, 4.834, 6.473], [2.793, 5.748, 6.84], [3.972, 4.904, 6.061], [1.731, 2.239, 8.763], [9.006, 8.667, 5.453], [5.568, 10.214, 12.08], [3.658, 0.541, 9.457], [6.05, 4.673, 8.701], [3.487, 8.278, 16.479], [5.438, 9.182, 6.529], [8.047, 7.608, 6.25], [8.058, 1.578, 6.896], [3.321, 2.703, 10.987], [3.7, 8.015, 10.232], [2.16, 9.079, 7.662], [0.265, 2.458, 6.702], [9.608, 6.411, 8.484], [4.755, 3.789, 8.253], [6.681, 3.819, 9.908], [4.502, 9.01, 12.474], [0.766, 10.132, 11.237], [3.973, 8.956, 5.854], [3.77, 5.508, 10.723], [6.451, 1.424, 6.773], [7.745, 2.195, 11.852], [2.68, 7.006, 12.509], [10.213, 9.863, 7.332], [8.967, 5.887, 11.725], [3.057, 4.369, 12.967], [1.187, 9.284, 5.254], [5.664, 6.204, 9.169], [4.066, 2.573, 12.456], [9.506, 5.06, 7.586], [9.259, 6.188, 10.053], [3.706, 5.691, 12.357], [5.422, 9.258, 8.172], [1.712, 4.614, 7.312], [3.032, 2.526, 6.579], [6.487, 8.022, 6.123], [5.645, 2.652, 6.061], [4.117, 6.567, 9.561], [9.346, 2.083, 6.035], [3.34, 6.514, 8.152], [2.411, 8.58, 6.126], [6.914, 4.845, 7.32], [4.74, 1.038, 12.27], [8.411, 7.38, 7.859], [0.392, 9.414, 9.803], [9.979, 10.104, 12.143], [2.595, 1.673, 10.007], [0.404, 7.352, 8.255], [8.251, 6.157, 5.536], [1.647, 2.975, 7.334], [6.047, 0.08, 5.97], [3.228, 8.328, 11.763], [5.942, 1.275, 8.306], [6.938, 3.504, 11.517], [10.173, 9.781, 5.711], [5.176, 0.084, 9.106], [8.738, 3.546, 5.552], [5.483, 3.46, 12.392], [0.667, 8.96, 8.276], [10.281, 5.409, 12.492], [1.965, 9.323, 12.006], [3.408, 2.226, 13.92], [7.245, 5.411, 18.717], [2.069, 4.458, 22.343], [9.066, 4.452, 22.349], [0.318, 0.317, 22.051], [0.323, 7.042, 23.444], [7.385, 7.142, 19.905], [3.481, 9.236, 17.871], [7.32, 5.567, 22.064], [7.336, 10.337, 19.344], [7.32, 0.318, 22.058], [5.572, 5.898, 23.875], [0.302, 3.038, 21.86], [3.819, 1.789, 23.444], [3.692, 6.702, 16.985], [2.068, 0.649, 23.861], [5.559, 4.169, 20.232], [5.566, 3.086, 23.828], [2.05, 9.551, 20.208], [2.078, 8.342, 23.807], [3.836, 8.291, 21.856], [0.314, 1.79, 23.443], [9.258, 6.949, 20.16], [3.827, 7.044, 23.443], [0.7, 4.656, 17.953], [9.073, 8.339, 23.821], [5.171, 6.922, 19.442], [2.073, 5.902, 23.867], [2.061, 3.088, 23.81], [5.573, 9.703, 22.339], [0.278, 8.19, 19.679], [9.069, 0.644, 23.869], [3.822, 0.318, 22.049], [5.577, 8.34, 23.819], [7.431, 3.435, 19.592], [1.946, 0.312, 18.376], [5.572, 4.453, 22.352], [9.634, 2.615, 15.348], [3.842, 3.186, 19.676], [2.128, 4.075, 20.193], [5.338, 5.629, 17.844], [5.564, 0.643, 23.867], [0.253, 9.593, 18.198], [3.404, 1.406, 19.151], [7.317, 1.79, 23.451], [6.62, 1.668, 19.421], [9.068, 9.703, 22.342], [5.577, 9.479, 20.168], [9.076, 5.896, 23.873], [3.827, 3.039, 21.863], [0.506, 1.692, 18.843], [3.824, 5.566, 22.059], [9.908, 1.429, 16.888], [6.263, 5.569, 16.128], [9.102, 4.229, 20.345], [8.859, 3.007, 18.13], [9.06, 3.087, 23.827], [7.315, 3.036, 21.866], [2.071, 9.707, 22.336], [8.262, 0.244, 17.59], [0.319, 5.564, 22.058], [3.769, 8.328, 19.727], [1.521, 0.999, 16.552], [0.26, 3.526, 19.478], [0.748, 5.693, 15.451], [1.946, 8.219, 15.952], [8.987, 9.719, 20.271], [1.421, 6.35, 17.185], [2.027, 7.178, 19.216], [0.317, 8.289, 21.858], [7.325, 7.043, 23.45], [9.12, 8.876, 16.941], [7.326, 8.288, 21.861], [8.232, 9.008, 10.751], [4.498, 8.892, 15.427], [4.757, 4.247, 14.837], [0.859, 3.849, 13.946], [7.516, 8.38, 18.366], [8.606, 7.641, 15.505], [9.741, 10.26, 15.597], [4.274, 3.995, 17.838], [8.601, 0.942, 13.679], [6.904, 9.846, 12.853], [7.722, 4.867, 11.962], [6.456, 7.652, 14.26], [10.218, 7.238, 17.724], [0.074, 7.51, 13.941], [2.736, 0.055, 14.649], [8.84, 5.152, 16.653]]}, "structure_after_r2SCAN": {"cell_angstrom": [10.5, 10.5, 29.0], "elements": "O O O O O O Si Si Si O O O Si O Si Si Si Si O O O O O Si O O O Si O O Si O O O Si O O O Si O O Si O O O O O Si Si O Si O O O O O Si O O Si O Si O Si Si Si O O Si O O O O Hf Hf O Hf Hf O O Hf O O O Hf O O O O O O O Hf O Hf O O O O O Hf Hf O O O Hf Hf Hf O Hf O Hf O O O Hf O Hf O O O O O Hf O O O O O Hf O O Hf O Hf O O O Hf O O Hf Hf O Sr O Sr Sr O O O O Sr O O Sr O Sr Sr Sr", "tags": "1100110000001101000110000111010110110110110000010000101110000101010101111222211212222121212221212122212221121111211212122121111222121111111122121111111111111111", "positions_angstrom": [[8.612, 7.351, 12.229], [5.228, 6.152, 13.102], [2.245, 6.961, 5.912], [9.739, 0.756, 5.125], [1.504, 1.088, 10.985], [5.988, 10.189, 10.448], [4.377, 3.445, 6.693], [8.325, 4.834, 6.473], [2.793, 5.748, 6.84], [3.972, 4.904, 6.061], [1.731, 2.239, 8.763], [9.006, 8.667, 5.453], [5.64, 10.3, 12.076], [3.656, 0.532, 9.428], [6.05, 4.673, 8.701], [4.001, 8.432, 16.195], [5.438, 9.182, 6.529], [8.047, 7.608, 6.25], [8.058, 1.578, 6.896], [3.432, 2.727, 10.924], [3.806, 8.062, 10.155], [2.16, 9.079, 7.662], [0.265, 2.458, 6.702], [9.608, 6.411, 8.484], [4.755, 3.789, 8.253], [6.744, 3.868, 9.889], [4.556, 9.097, 12.402], [0.832, 10.156, 11.213], [3.973, 8.956, 5.854], [3.944, 5.542, 10.644], [6.451, 1.424, 6.773], [7.885, 2.165, 11.689], [2.864, 7.007, 12.434], [10.213, 9.863, 7.332], [9.088, 5.904, 11.692], [3.33, 4.386, 12.807], [1.187, 9.284, 5.254], [5.731, 6.25, 9.057], [4.165, 2.72, 12.43], [9.506, 5.06, 7.586], [9.316, 6.148, 10.028], [3.951, 5.749, 12.268], [5.422, 9.258, 8.172], [1.712, 4.614, 7.312], [3.032, 2.526, 6.579], [6.487, 8.022, 6.123], [5.645, 2.652, 6.061], [4.209, 6.619, 9.491], [9.346, 2.083, 6.035], [3.34, 6.514, 8.152], [2.411, 8.58, 6.126], [6.914, 4.845, 7.32], [4.781, 1.101, 12.31], [8.411, 7.38, 7.859], [0.423, 9.468, 9.78], [10.056, 10.119, 12.122], [2.647, 1.7, 9.996], [0.404, 7.352, 8.255], [8.251, 6.157, 5.536], [1.647, 2.975, 7.334], [6.047, 0.08, 5.97], [3.339, 8.352, 11.687], [5.942, 1.275, 8.306], [7.083, 3.503, 11.472], [10.173, 9.781, 5.711], [5.181, 0.085, 9.103], [8.738, 3.546, 5.552], [5.658, 3.472, 12.346], [0.667, 8.96, 8.276], [10.448, 5.48, 12.405], [2.011, 9.266, 11.911], [3.513, 2.372, 13.898], [7.804, 5.614, 18.407], [2.601, 4.69, 21.988], [9.598, 4.683, 21.994], [0.849, 0.548, 21.696], [0.854, 7.273, 23.089], [7.931, 7.346, 19.599], [3.975, 9.421, 17.551], [7.852, 5.799, 21.709], [7.825, 10.555, 19.017], [7.852, 0.55, 21.703], [6.104, 6.129, 23.52], [0.834, 3.27, 21.505], [4.35, 2.02, 23.089], [4.224, 6.862, 16.716], [2.599, 0.88, 23.506], [6.06, 4.42, 19.815], [6.098, 3.318, 23.474], [2.572, 9.766, 19.864], [2.609, 8.573, 23.452], [4.368, 8.522, 21.501], [0.845, 2.021, 23.088], [9.799, 7.167, 19.843], [4.359, 7.275, 23.088], [1.212, 4.812, 17.646], [9.605, 8.57, 23.466], [5.721, 7.151, 19.151], [2.605, 6.133, 23.512], [2.593, 3.32, 23.455], [6.104, 9.935, 21.984], [0.812, 8.394, 19.346], [9.601, 0.875, 23.514], [4.354, 0.55, 21.694], [6.109, 8.571, 23.464], [7.966, 3.64, 19.279], [2.449, 0.509, 18.067], [6.104, 4.684, 21.997], [9.968, 2.731, 15.117], [4.356, 3.344, 19.34], [2.661, 4.253, 19.85], [5.845, 5.761, 17.649], [6.096, 0.875, 23.512], [0.743, 9.786, 17.863], [3.951, 1.577, 18.769], [7.848, 2.021, 23.096], [7.109, 1.894, 19.079], [9.6, 9.934, 21.987], [6.08, 9.721, 19.823], [9.607, 6.128, 23.518], [4.358, 3.271, 21.508], [1.012, 1.849, 18.582], [4.356, 5.797, 21.704], [10.382, 1.567, 16.64], [6.699, 5.629, 15.902], [9.637, 4.465, 20.0], [9.386, 3.151, 17.86], [9.592, 3.318, 23.472], [7.846, 3.268, 21.511], [2.602, 9.939, 21.981], [8.717, 0.424, 17.233], [0.851, 5.796, 21.703], [4.3, 8.535, 19.394], [1.967, 1.196, 16.267], [0.784, 3.693, 19.182], [1.255, 5.819, 15.172], [2.461, 8.349, 15.664], [9.498, 9.955, 19.918], [1.938, 6.508, 16.89], [2.552, 7.371, 18.905], [0.848, 8.52, 21.503], [7.857, 7.275, 23.096], [9.603, 9.023, 16.646], [7.858, 8.519, 21.506], [8.281, 9.123, 10.77], [5.013, 9.057, 15.16], [4.916, 4.345, 14.865], [1.15, 3.884, 13.771], [8.015, 8.587, 18.062], [9.045, 7.733, 15.279], [10.245, 10.379, 15.296], [4.681, 4.182, 17.496], [8.744, 1.036, 13.635], [7.004, 9.923, 12.793], [7.896, 4.833, 11.958], [6.831, 7.632, 14.151], [10.748, 7.409, 17.405], [0.422, 7.59, 13.698], [3.011, 0.114, 14.391], [9.332, 5.299, 16.368]]}, "run_times": ["melt and quench of 2 cells with the learned potential PET-MAD, 64 runs (160 atoms): 2,060 to 5,392 s each on 4 vCPUs (AMD EPYC, Intel Xeon).", "r²SCAN relaxation, 127 runs (160 atoms): 83 to 706 s each on 16 vCPUs (AMD EPYC, Intel Xeon).", "HSE06 single point, 4 runs (160 atoms): 406 to 810 s each on 16 vCPUs (AMD EPYC, Intel Xeon)."]}